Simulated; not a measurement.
{"material": "amorphous Al₆₁La₂₇Nb₁₂ oxide", "nominal_atomic_percent": {"Al": 23.28, "La": 10.31, "Nb": 4.58, "O": 61.83}, "how_its_cells_were_made": "The learned potential PET-MAD-S 1.6 cooled 6 melts of about 100 atoms (starting temperature 3300 to 3900 K) at 73 to 86 K/ps, with its pressure corrected to DFT's, to 45% of their starting temperature, and then to 300 K in a few ps. VASP, in r²SCAN+rVV10 without spin, then relaxed each glass's atoms and volume at 0 K. Springs kept the hot anions from pairing. So fast a quench leaves more disorder than a real glass has, and the composition may really crystallise or unmix.", "cell": "Number 5 of 6. One cell's values scatter about the glass's.", "atoms_in_the_cell": {"Al": 23, "La": 10, "Nb": 5, "O": 62}, "structure": {"method": "A learned potential's quench, last relaxed in r²SCAN+rVV10 by our DFT code.", "cubic_cell_side_angstrom": 11.084, "positions_angstrom": {"Al": [[4.9, 6.14, 2.27], [6.75, 3.0, 4.26], [8.27, 8.95, 0.87], [10.73, 0.34, 5.44], [0.76, 10.97, 8.58], [7.15, 0.73, 2.91], [4.33, 6.29, 10.13], [9.48, 9.62, 7.51], [2.64, 0.91, 4.89], [2.16, 9.33, 6.41], [10.21, 7.5, 9.96], [1.49, 0.99, 1.78], [1.29, 5.46, 10.39], [8.04, 9.06, 4.47], [0.06, 9.84, 0.37], [1.34, 2.57, 10.36], [8.86, 0.1, 9.97], [9.76, 0.04, 2.7], [6.77, 3.69, 1.32], [9.55, 2.3, 0.95], [5.46, 3.48, 9.5], [2.41, 9.81, 3.03], [5.65, 9.15, 2.65]], "La": [[6.44, 5.0, 6.89], [3.03, 8.71, 0.01], [4.6, 1.15, 0.93], [6.74, 8.79, 8.85], [7.19, 0.65, 6.47], [2.81, 6.5, 7.42], [9.23, 3.91, 9.43], [10.4, 6.59, 5.59], [8.59, 6.08, 2.32], [1.36, 2.98, 7.1]], "Nb": [[9.29, 3.41, 5.83], [3.93, 0.39, 8.35], [1.58, 6.24, 2.85], [3.56, 4.43, 4.75], [5.2, 7.91, 5.43]], "O": [[2.33, 1.94, 0.59], [7.75, 9.97, 10.65], [10.09, 2.83, 7.61], [6.31, 2.5, 2.5], [4.83, 7.82, 9.41], [6.38, 5.26, 2.03], [1.43, 5.63, 1.06], [9.36, 1.45, 5.46], [7.08, 8.29, 1.94], [7.02, 3.73, 8.79], [1.12, 7.91, 6.57], [8.5, 3.89, 0.97], [5.44, 4.09, 4.71], [5.06, 7.47, 3.45], [8.32, 3.95, 4.13], [4.53, 6.17, 5.68], [2.97, 2.72, 4.56], [6.21, 9.33, 4.49], [3.94, 9.47, 2.11], [8.57, 9.55, 6.07], [2.57, 6.56, 9.8], [0.53, 8.38, 10.65], [8.8, 5.14, 6.79], [8.45, 10.81, 8.32], [6.04, 10.83, 2.01], [7.27, 2.95, 6.18], [10.87, 3.06, 10.99], [5.51, 10.59, 7.91], [10.82, 5.89, 9.67], [1.85, 8.06, 2.81], [3.51, 0.9, 6.55], [1.54, 1.39, 8.98], [10.92, 10.57, 7.09], [1.5, 10.31, 1.29], [8.72, 1.69, 10.54], [8.95, 7.46, 0.14], [4.39, 6.72, 0.72], [8.27, 10.45, 3.48], [4.56, 2.05, 8.94], [5.58, 3.22, 0.11], [10.93, 4.21, 5.48], [10.89, 10.58, 3.94], [1.96, 5.75, 4.74], [8.65, 7.44, 4.27], [8.61, 1.37, 2.18], [2.65, 0.63, 3.05], [2.24, 10.1, 8.07], [1.77, 4.02, 9.49], [3.16, 4.36, 6.67], [10.89, 1.25, 1.8], [3.88, 10.76, 10.2], [3.8, 8.56, 6.5], [4.79, 5.05, 9.03], [9.74, 9.83, 1.38], [10.68, 10.75, 9.96], [3.5, 5.22, 2.89], [6.5, 1.22, 4.47], [1.08, 1.29, 5.61], [6.53, 7.55, 6.66], [2.46, 10.09, 4.85], [9.46, 8.2, 8.5], [10.85, 6.11, 3.25]]}}, "density": {"method": "The volume that VASP's r²SCAN+rVV10 gave after the learned potential's quench.", "known_error": "It was 4% from the measured density (root mean square) in 45 oxide glasses and dense films.", "g_per_cm3": 4.23}, "thermal_conductivity": {"method": "Calculated by the harmonic theory of Allen and Feldman, in r²SCAN+rVV10 without spin, by our plane-wave PAW DFT code. That relaxed the cell's atoms again at its volume, to 0.003 eV/Å, and found its force constants by perturbation theory, at 500 eV and Γ. They were interpolated to 4×4×4 wavevectors, with the long-ranged forces of the Born charges. A mode's diffusivity sums its couplings to the others by the heat flux, and we gave that sum's delta function a Gaussian's standard deviation of 1.3 meV, which is four spacings of the lower half of the modes. The modes have Bose–Einstein statistics, and the structure is frozen at every temperature. Anharmonicity, the long free paths of sound waves, any electrons' heat and a film's interfaces are left out.", "known_error": "It usually reads low, and it failed its check on films. For about 55 bulk oxide glasses at room temperature, it gave a median 0.8 of the measured value, and 0.65 to 1.1 for eight in ten. About a quarter of those were measured as diffusivities, which we multiplied by our own heat capacities. For 19 oxide and nitride films the median was 0.8 too, but that range was 0.5 to 1.6, and it predicted the changes between one laboratory's films no better than assuming none. In–Zn and In–Ga–Zn oxides read 0.45 to 0.75, and no oxide of Hf or Zr could be checked. Other temperatures are nearly unchecked, and the cold values can be much lower still, as Si₃N₄'s was at 100 K.", "at_300_k_w_per_m_k": 0.878, "along_x_y_and_z_at_300_k_w_per_m_k": [0.848, 0.866, 0.921], "by_temperature_w_per_m_k": {"100 K": 0.402, "150 K": 0.579, "200 K": 0.711, "250 K": 0.807, "300 K": 0.878, "400 K": 0.97, "500 K": 1.02, "600 K": 1.06}}, "dielectric_response": {"method": "Perturbation theory in r²SCAN+rVV10 by our DFT code, on a shifted 2×2×2 mesh, with the ions' part from the harmonic modes at Γ. One soft mode can dominate that part in a cell.", "known_error": "These weren't themselves checked against measurements. In 356 oxide cells both constants were a median 2% above those of a method in VASP, whose static constant erred by about 25% against measured oxides. That one was 1.6 to 1.8 times too high for five of nine films with much La or Zr, and only 0.4 to 0.6 of the four highest measured constants, those of Nb₂O₅, SrTa₂O₆, LaLuO₃ and a bismuth borate.", "electronic_dielectric_constant": 3.36, "static_dielectric_constant": 13.9, "mean_born_charges_e": {"Al": 2.83, "La": 3.99, "Nb": 5.07, "O": -2.1}}, "run_times": ["r²SCAN+rVV10 relaxation, perturbation theory with a field and Allen–Feldman sums in our DFT code (100 atoms): 518 s on 16 vCPUs (AMD EPYC)."]}